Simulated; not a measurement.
{"formula": "La2ZnO4", "space_group": "C2/m", "property": "core-level binding energy in X-ray photoemission", "of": {"line": "Zn 2p3/2"}, "method": {"name": "HSE06 without the valence electrons' spin–orbit coupling, with a core electron taken out of one atom in a supercell of 42 atoms, and the valence electrons relaxed (ΔSCF)", "program": "dft", "known_error": "In our tests without moments, this calculation in HSE06 put 15 measured lines of elements past Ti too low by 0.4 to 2.8 eV, so only differences between one element's crystals should be set against measurements."}, "notes": ["The hole leaves the supercell charged. The DFT code adds 0.59 eV for its periodic images, with the electrons' permittivity of 3.8 to 4.0 that it gives in r²SCAN.", "Counted from the valence band's top, an energy tells as much of that top as of the atom's charge, and a spectrum that is counted from the Fermi level would lie higher.", "The energies are the calculation's own, with no measured line to set their scale. In the supercell, the DFT code's search for a lower state of the electrons was off. Satellites, vibrations and surfaces are left out.", "The remaining notes are on the crystal's structure and ground state.", "The gap in r²SCAN is typically 20 to 30% too narrow, by our tests."], "caution": "The crystal's structure or ground state is in some doubt; see the notes after the results.", "structure": {"cell": {"a": 13.957, "b": 3.816, "c": 10.078, "beta": 118.47}, "sites": [["La", "4i", 0.1161, 0, 0.4512], ["La", "4i", 0.3482, 0, 0.1868], ["Zn", "4i", 0.341, 0, 0.7846], ["O", "4i", 0.0756, 0, 0.6561], ["O", "4i", 0.2588, 0, 0.3637], ["O", "4i", 0.2907, 0, 0.9221], ["O", "4i", 0.4447, 0, 0.7211]], "relaxed_in": "r²SCAN", "starting_structure": "a guess, made by putting other elements into another crystal's structure, and relaxing or resizing it with learned potentials"}, "values": {"binding_energy_from_the_valence_band_top_eV": 1017.02, "counted_from": "the valence band's top"}, "ground_state": {"method": "r²SCAN", "program": "dft", "energy_above_hull_meV_per_atom": 47, "magnetic_order": "none"}, "notes_on_the_results": {"notes": ["The same calculation in plain r²SCAN gives 1022.99 eV. Part of that difference is the core's own, and alike in all of the element's crystals.", "The remaining notes are on the crystal's structure and ground state.", "Another structure of this formula, one from the Materials Project in space group Pnma, lies 10 meV per atom below the crystal."]}, "run_times": {"this_property": ["HSE06 single point (14 atoms, 30 k-points): 22 s on 16 vCPUs (Intel Xeon).", "r²SCAN DFPT permittivity and Born charges with their ground state (14 atoms, 48 k-points, further k-points of its own for the field's response): 17 s on 16 vCPUs (Intel Xeon).", "pydefect, image-charge correction: 1 s on 4 vCPUs (Intel Xeon).", "HSE06 ΔSCF core-level binding energy from a ground state and a spin-polarised core-hole run (42 atoms, 9 k-points): 24 min on 16 vCPUs (Intel Xeon).", "r²SCAN single point (14 atoms, 27 k-points): 16 s on 4 vCPUs (Intel Xeon).", "r²SCAN ΔSCF core-level binding energy from a ground state and a spin-polarised core-hole run (42 atoms, 9 k-points): 2.0 min on 16 vCPUs (Intel Xeon).", "Together these used 7.1 vCPU-hours."]}}